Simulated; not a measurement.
{"material": "amorphous Zr₀.₆Ta₀.₄O₂.₂ on GaN", "family": "amorphous insulators on GaN and silicon carbide", "design": {"channel": "GaN", "host": "Zr", "guest": "Ta", "share": 0.4, "nitrogen": 0}, "what": "band alignment of amorphous Zr₀.₆Ta₀.₄O₂.₂ on GaN(0001)", "method": "The line-up is the mean of 10 stacks in r²SCAN, and the insulator's edges are the median of 6 vibrating cells in dielectric-dependent PBE0. All were quenched with the learned potential PET-MAD. The channel's edges are HSE06's, with spin–orbit coupling. The code is our DFT code, but for the channel's lattice and spin–orbit shift and the permittivity, which are VASP's. The interfaces are abrupt, with no interlayer. A stack has a gap if r²SCAN gives it over 0.3 eV at its one k-point. The others are averaged in, and the barriers are unsound if they are the majority. The optical permittivity is from r²SCAN in VASP.", "check_against_measurements": {"summary": "Barriers for holes were compared with 18 photoemission values from three groups, mostly of simple oxides on GaN. A change of insulator within one group's values was 0.63 eV off, against 1.03 eV for predicting no change, but among the metal oxides alone it was hardly better than predicting no change. Barriers for electrons failed the same check (1.6 eV off, no better than no change), and oxynitrides, the interface's own dipole and the other properties are unchecked.", "properties": {"barrier for holes": {"bar": "missed, with an error in a change of 0.63 eV, where 0.5 was allowed and predicting no change gives 1.03", "least_change_taken_as_resolved": "0.65 eV"}}, "failed": {"barrier for electrons": "an error in a change of 1.63 eV, against a bar of 0.50 and 1.60 for predicting no change"}}, "known_limit": "Against 12 measured cases on GaN and SiC, ten of this method's conduction edges were within about 0.8 eV, as often high as low. MgO's was about 3 eV too low, and that of an oxide of Al and Ti 1.5 eV too high. So a change in the barrier for electrons between insulators was no better than predicting none.", "caveats": ["By our own rule, a cell is partly crystallised if its cations' strongest Bragg peak is over half a perfect crystal's. Glassy ones have 0.15 to 0.4 of it, and some lie between.", "The hybrid's gaps of these glasses can miss those of real films by about 2 eV either way. Silica's is 9.9 eV against a measured 8.9 (Afanas'ev and Stesmans, 2000), and MgO's barriers on GaN are 2.3 eV for holes and 0.1 for electrons, against a measured 1.2 and 2.8 (Supardan and colleagues, 2019)."], "against_photoemission": "This very pair wasn't compared. In the check's ZrO₂ on GaN, the insulator's conduction edge over the channel's valence edge is 0.32 eV below one group's measured value, and the barrier for holes is 0.75 eV above one group's measured value. This design may miss by another amount.", "percent_of_stacks_with_a_gap": 100.0, "channel_gap_ev": 3.154, "values": {"electron_barrier_ev": 1.252, "hole_barrier_ev": 1.081, "insulator_gap_ev": 5.487, "density_g_cm3": 6.097, "optical_permittivity": 4.3}, "standard_errors_of_sampling": {"electron_barrier_ev": 0.102, "hole_barrier_ev": 0.118, "insulator_gap_ev": 0.164, "density_g_cm3": 0.14, "optical_permittivity": 0.107}, "partly_crystallised_but_counted_with_the_rest": {"stacks": "1 of 10", "cells_of_the_glass": "0 of 6"}, "definitions": "The barrier for holes is the channel's valence edge less the insulator's, and that for electrons is the insulator's conduction edge less the channel's. By our own rule, the glass's valence edge passes over one filled level for every 20 anions, which in oxides usually puts it 0.2 to 0.7 eV under the highest, and with nitrogen can put it further. Its conduction edge passes over up to as many empty levels that are spread over fewer than ten atoms.", "run_times": ["r²SCAN and HSE06 on the channel's crystal in our DFT code (4 atoms): 11 s on 16 vCPUs (Intel Xeon).", "melt, quench and vibrations of the glass with PET-MAD, 6 runs (96 atoms): 2,016 to 2,925 s each on 4 vCPUs (AMD EPYC).", "r²SCAN relaxation of the glass in our DFT code, 6 runs (96 atoms): 234 to 653 s each on 16 vCPUs (AMD EPYC, Intel Xeon).", "levels of the glass in our DFT code, once with HSE06 and twice with dielectric-dependent PBE0, 6 runs (96 atoms): 194 to 673 s each on 16 vCPUs (AMD EPYC, Intel Xeon).", "melt and quench of the insulator on the channel with PET-MAD, 10 runs (273 atoms): 609 to 1,527 s each on 16 vCPUs (AMD EPYC, Intel Xeon).", "r²SCAN relaxation of the stack in our DFT code, 10 runs (363 atoms): 343 to 1,102 s each on 16 vCPUs (AMD EPYC, Intel Xeon)."]}